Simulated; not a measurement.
{"material": "amorphous SiO₂/largely crystalline HfO₂ with an oxide layer of 50% Hg and 50% Mo", "family": "dipole layers between amorphous silica and largely crystalline hafnia", "design": {"dopant": "Mo", "codopant": "Hg", "share": 50}, "added_cations_1e14_per_cm2": {"Hg": 3.63, "Mo": 3.63}, "method": "Learned potentials made this structure. NEP89 quenched the two films, and PET-MAD relaxed them, and then, with every mass set to 25 u, melted the middle of the stack at 5000 K, held it at 3200 K for 4.5 ps, cooled it to 1400 K in 9 ps and then to 100 K, and relaxed it. r²SCAN at 500 eV (PAW, Γ point, dipole correction) then relaxed it for up to 12 steps, towards 0.12 eV/Å. Atoms tagged 0 stayed where the potentials put them, and those tagged 2 moved as one body. The undoped stacks' and crystalline oxides' values were calculated beforehand in the DFT code, with the same PAW files. A threshold shift is the vacuum step of a blank, which is the same stack with a layer of HfO₂, less this stack's.", "check_against_measurements": "This method missed its check: for six elements, differences between mean shifts were 0.32 V off, where 0.25 was allowed and predicting no change gives 0.44. That supports a large change's direction, and not its size. The other quantities are unchecked. No measured shift was compared for Hg. No measured shift was compared for Mo.", "limits": "There is no silicon channel, gate metal or fixed charge, and the layer was put at the interface by hand. The potentials have no explicit long-range electrostatics. PET-MAD's energies favour large dipoles more than r²SCAN's do, so it probably exaggerates differences between layers. The slab's free faces can set its gap. The melt's height is fixed by an assumed volume for each oxide, which the added thickness mostly repeats.", "note": "This is one small glass. Its step scatters from glass to glass by 0.6 to 1.2 V, depending on the layer, so only the mean of many is a prediction. A state's shares are as the DFT code divides it among the atoms, and another division would give other shares.", "zero_of_the_shifts": "The blank only adds HfO₂ to HfO₂, which should shift nothing, yet its vacuum step lies 0.26 ± 0.05 V from that of the stack with no layer, for an unknown cause. So the zero of these shifts is unsure by about that much, and those from the blank were mostly more negative than the measured ones.", "threshold_shift_of_all_cells_V": {"mean": -0.669, "standard_error": 0.073, "cells": 98, "mean_from_the_stack_with_no_layer": -0.416}, "r2SCAN": {"vacuum_step_hafnia_less_silica_eV": -1.735, "slab_gap_eV": 2.643, "highest_filled_state_shares": {"O": 0.85, "Si": 0.01, "Hf": 0.03, "Mo": 0.0, "Hg": 0.1}, "lowest_empty_state_shares": {"O": 0.36, "Si": 0.01, "Hf": 0.04, "Mo": 0.16, "Hg": 0.44}, "threshold_shift_V": 0.785, "largest_force_left_eV_per_angstrom": 1.479, "dopants": {"Hg": {"effective_coordination_number": 3.37, "oxygen_bond_angstrom": 2.314, "share_of_its_oxygens_on_Si": 0.08, "share_of_its_oxygens_on_Hf": 0.54}, "Mo": {"effective_coordination_number": 3.89, "oxygen_bond_angstrom": 1.772, "share_of_its_oxygens_on_Si": 0.06, "share_of_its_oxygens_on_Hf": 0.5}}, "Si_O_Si_bridges": 46, "oxygens_on_one_Si": 4, "O_O_bonds": 1}, "structure_from_the_learned_potentials": {"cell_angstrom": [10.5, 10.5, 30.0], "elements": "O O O O Si O O Si O O O Si O O Si O O Si O O O O O O O O O O Si O Si O Si O O Si O Si O O O O Si O Si O O Si O O Si Si Si O O Si O O O O O Si Si O Si Si O Si Si Si O O O O O O O O O O Hf Hf Hf Hf Hf O Hf O O Hf Hf O O O O O O O O Hf O O O Hf Hf O Hf O O Hf Hf O Hf O O Hf O O O O O O Hf O O Hf Hf Hf O O Hf Hf Hf O Hf O O O O O O O O O O O O O O O Mo O O Hg Hg Hg Mo O Mo Mo O O O Hg O O O O", "tags": "010000101011000010001100101101100111011101101010101010001111111000110110212121212221211122121222221122121221111222212111122112112111222211111221111111111111111111111111", "positions_angstrom": [[1.927, 1.31, 7.723], [6.758, 9.682, 12.391], [3.949, 4.829, 5.952], [0.362, 1.265, 5.602], [1.901, 1.433, 6.09], [4.692, 8.739, 5.468], [6.638, 6.475, 12.557], [2.369, 4.428, 6.082], [1.242, 1.37, 12.113], [0.579, 6.617, 7.525], [0.563, 6.475, 11.792], [3.841, 7.553, 10.884], [9.398, 4.539, 7.303], [5.057, 4.369, 8.152], [8.849, 8.543, 6.147], [2.846, 0.21, 5.575], [0.838, 9.131, 12.039], [0.757, 1.27, 8.839], [10.086, 7.746, 5.426], [2.122, 8.178, 5.946], [9.31, 0.225, 11.898], [8.723, 5.231, 11.564], [7.41, 8.107, 5.514], [7.438, 3.297, 8.528], [5.172, 2.649, 9.98], [5.612, 6.641, 6.761], [4.817, 7.929, 9.627], [2.334, 7.847, 10.366], [5.364, 5.053, 6.721], [0.336, 3.834, 11.879], [3.581, 4.824, 12.463], [6.166, 9.104, 7.586], [8.04, 3.655, 7.051], [2.922, 3.499, 11.665], [0.036, 5.116, 9.612], [8.693, 8.159, 9.352], [9.86, 1.13, 8.035], [0.391, 0.098, 11.536], [4.934, 4.46, 13.299], [1.118, 2.552, 9.783], [2.357, 2.89, 5.528], [8.037, 9.515, 9.967], [7.325, 5.973, 11.202], [6.804, 4.389, 6.24], [1.473, 2.818, 11.361], [1.598, 4.3, 7.537], [4.723, 0.748, 11.923], [5.981, 8.136, 6.278], [7.104, 1.245, 10.895], [1.528, 5.65, 5.327], [5.516, 1.217, 10.574], [9.491, 1.085, 6.447], [6.069, 3.812, 9.294], [8.904, 10.156, 5.996], [3.611, 9.394, 7.774], [0.962, 7.053, 6.008], [3.866, 6.017, 11.373], [10.194, 8.011, 9.92], [7.742, 7.0, 9.965], [0.693, 0.07, 9.922], [6.397, 4.879, 10.43], [7.843, 10.373, 11.331], [5.13, 9.823, 12.636], [8.875, 8.168, 7.721], [4.966, 9.235, 8.664], [0.256, 5.11, 8.041], [4.286, 8.574, 12.073], [10.273, 5.182, 11.218], [3.306, 9.262, 6.174], [0.859, 7.863, 11.025], [5.174, 0.08, 9.491], [8.444, 2.309, 6.227], [2.656, 6.55, 24.611], [8.422, 2.029, 13.979], [2.652, 1.3, 24.614], [1.679, 9.963, 14.404], [6.154, 8.99, 24.67], [9.532, 2.455, 20.329], [4.401, 1.34, 22.66], [1.223, 8.311, 19.749], [9.655, 5.179, 23.14], [4.404, 2.593, 24.244], [0.906, 7.842, 24.241], [7.699, 1.626, 20.367], [7.903, 7.843, 24.241], [9.125, 8.471, 17.542], [0.714, 6.529, 20.497], [3.185, 7.619, 17.914], [7.904, 1.343, 22.659], [0.905, 2.592, 24.242], [0.926, 1.582, 20.386], [2.655, 8.99, 24.673], [8.014, 4.846, 14.311], [0.906, 4.064, 22.853], [0.9, 1.341, 22.658], [2.655, 3.741, 24.671], [9.653, 6.547, 24.612], [7.902, 6.592, 22.657], [2.775, 4.833, 16.964], [6.088, 4.092, 18.139], [6.153, 6.549, 24.612], [9.655, 3.738, 24.665], [4.638, 9.989, 14.203], [2.657, 10.429, 23.145], [9.814, 9.397, 19.392], [6.154, 1.3, 24.614], [6.154, 5.179, 23.141], [4.51, 6.705, 15.378], [9.667, 5.273, 21.072], [2.681, 9.508, 19.033], [4.395, 1.728, 20.529], [7.904, 9.315, 22.854], [6.154, 10.429, 23.144], [9.655, 8.987, 24.665], [6.155, 3.741, 24.668], [6.014, 9.422, 19.44], [4.402, 6.59, 22.655], [4.328, 2.906, 18.672], [0.201, 3.737, 14.646], [7.917, 10.284, 19.275], [6.141, 5.395, 21.12], [4.404, 4.063, 22.854], [4.404, 7.841, 24.242], [0.884, 0.142, 18.852], [2.634, 0.217, 20.848], [7.905, 2.593, 24.242], [7.92, 6.195, 20.48], [4.608, 6.582, 20.496], [4.404, 9.313, 22.855], [2.705, 5.658, 20.86], [6.116, 5.636, 14.471], [2.668, 4.184, 19.093], [9.656, 10.428, 23.142], [0.908, 9.315, 22.855], [2.655, 5.178, 23.141], [7.904, 4.065, 22.853], [2.695, 2.854, 20.746], [7.728, 5.131, 18.807], [6.069, 2.685, 20.898], [9.873, 0.028, 21.037], [6.004, 4.478, 16.221], [9.655, 1.296, 24.614], [0.903, 6.59, 22.657], [0.979, 5.429, 18.926], [4.601, 5.398, 18.912], [2.972, 1.718, 15.376], [1.706, 7.162, 15.667], [6.061, 0.145, 21.032], [7.078, 2.366, 18.569], [2.943, 9.891, 16.863], [3.06, 10.466, 15.196], [7.305, 7.171, 15.504], [4.165, 8.503, 20.09], [6.688, 1.491, 15.084], [5.227, 1.286, 17.124], [9.732, 3.876, 18.503], [3.062, 6.576, 16.478], [9.368, 7.633, 20.244], [7.712, 8.605, 16.446], [9.016, 3.48, 14.86], [6.234, 9.065, 17.393], [8.029, 9.888, 15.364], [2.507, 5.297, 13.581], [2.516, 3.653, 14.797], [4.454, 0.275, 18.936], [8.749, 3.269, 16.576], [6.515, 7.607, 20.0], [1.23, 2.808, 18.742]]}, "structure_after_r2SCAN": {"cell_angstrom": [10.5, 10.5, 30.0], "elements": "O O O O Si O O Si O O O Si O O Si O O Si O O O O O O O O O O Si O Si O Si O O Si O Si O O O O Si O Si O O Si O O Si Si Si O O Si O O O O O Si Si O Si Si O Si Si Si O O O O O O O O O O Hf Hf Hf Hf Hf O Hf O O Hf Hf O O O O O O O O Hf O O O Hf Hf O Hf O O Hf Hf O Hf O O Hf O O O O O O Hf O O Hf Hf Hf O O Hf Hf Hf O Hf O O O O O O O O O O O O O O O Mo O O Hg Hg Hg Mo O Mo Mo O O O Hg O O O O", "tags": "010000101011000010001100101101100111011101101010101010001111111000110110212121212221211122121222221122121221111222212111122112112111222211111221111111111111111111111111", "positions_angstrom": [[1.927, 1.31, 7.723], [6.783, 9.67, 12.411], [3.949, 4.829, 5.952], [0.362, 1.265, 5.602], [1.901, 1.433, 6.09], [4.692, 8.739, 5.468], [6.906, 6.471, 12.455], [2.369, 4.428, 6.082], [1.302, 1.347, 12.099], [0.579, 6.617, 7.525], [0.506, 6.48, 11.827], [3.88, 7.477, 10.806], [9.398, 4.539, 7.303], [5.057, 4.369, 8.152], [8.849, 8.543, 6.147], [2.846, 0.21, 5.575], [0.924, 9.122, 12.037], [0.757, 1.27, 8.839], [10.086, 7.746, 5.426], [2.122, 8.178, 5.946], [9.342, 0.167, 11.878], [8.784, 5.029, 11.424], [7.41, 8.107, 5.514], [7.438, 3.297, 8.528], [5.208, 2.626, 9.98], [5.612, 6.641, 6.761], [4.833, 7.881, 9.554], [2.35, 7.747, 10.367], [5.364, 5.053, 6.721], [0.479, 3.845, 11.967], [3.746, 4.739, 12.347], [6.166, 9.104, 7.586], [8.04, 3.655, 7.051], [3.021, 3.428, 11.587], [0.16, 5.108, 9.626], [8.753, 8.136, 9.331], [9.86, 1.13, 8.035], [0.438, 0.076, 11.529], [5.152, 4.363, 13.084], [1.09, 2.554, 9.793], [2.357, 2.89, 5.528], [8.015, 9.435, 9.976], [7.461, 5.885, 11.072], [6.804, 4.389, 6.24], [1.538, 2.791, 11.344], [1.598, 4.3, 7.537], [4.741, 0.712, 11.906], [5.981, 8.136, 6.278], [7.141, 1.21, 10.912], [1.528, 5.65, 5.327], [5.552, 1.201, 10.574], [9.491, 1.085, 6.447], [6.069, 3.798, 9.273], [8.904, 10.156, 5.996], [3.611, 9.394, 7.774], [0.962, 7.053, 6.008], [3.972, 5.94, 11.265], [10.245, 8.045, 9.921], [7.87, 6.894, 9.854], [0.721, 0.065, 9.917], [6.405, 4.873, 10.397], [7.872, 10.322, 11.311], [5.134, 9.766, 12.569], [8.875, 8.168, 7.721], [4.966, 9.235, 8.664], [0.256, 5.11, 8.041], [4.352, 8.5, 11.98], [10.353, 5.13, 11.217], [3.306, 9.262, 6.174], [0.886, 7.838, 11.037], [5.202, 0.055, 9.51], [8.444, 2.309, 6.227], [3.307, 6.522, 24.253], [9.473, 1.757, 14.243], [3.303, 1.273, 24.256], [1.473, 10.271, 14.459], [6.805, 8.962, 24.312], [10.212, 2.462, 19.93], [5.052, 1.312, 22.302], [1.842, 8.266, 19.394], [10.306, 5.151, 22.782], [5.055, 2.565, 23.886], [1.556, 7.814, 23.884], [8.635, 1.304, 20.21], [8.554, 7.815, 23.883], [9.812, 8.425, 17.161], [1.337, 6.501, 20.178], [3.91, 7.616, 17.598], [8.554, 1.315, 22.301], [1.555, 2.564, 23.884], [1.591, 1.616, 19.994], [3.306, 8.963, 24.315], [8.206, 4.372, 14.066], [1.557, 4.036, 22.496], [1.551, 1.314, 22.3], [3.306, 3.714, 24.313], [10.304, 6.519, 24.254], [8.552, 6.564, 22.299], [3.279, 4.931, 16.659], [6.659, 4.125, 17.822], [6.803, 6.521, 24.254], [10.305, 3.71, 24.307], [4.544, 9.874, 14.096], [3.308, 10.401, 22.787], [10.46, 9.313, 18.959], [6.805, 1.272, 24.256], [6.805, 5.151, 22.783], [5.038, 6.753, 15.013], [10.29, 5.254, 20.718], [3.317, 9.448, 18.738], [4.98, 1.595, 20.077], [8.555, 9.288, 22.496], [6.805, 10.401, 22.786], [10.306, 8.959, 24.307], [6.806, 3.713, 24.31], [6.643, 9.406, 19.017], [5.053, 6.562, 22.297], [4.931, 2.846, 18.27], [0.444, 4.119, 15.263], [8.58, 10.243, 18.855], [6.772, 5.36, 20.764], [5.055, 4.036, 22.496], [5.055, 7.813, 23.884], [1.498, 0.132, 18.598], [3.337, 0.224, 20.491], [8.556, 2.565, 23.884], [8.54, 6.194, 20.136], [5.25, 6.579, 20.162], [5.055, 9.286, 22.497], [3.337, 5.637, 20.488], [6.429, 5.468, 14.188], [3.304, 4.208, 18.718], [10.307, 10.401, 22.784], [1.559, 9.287, 22.497], [3.306, 5.15, 22.784], [8.555, 4.037, 22.495], [3.372, 2.819, 20.351], [8.298, 5.179, 18.45], [6.885, 2.697, 20.193], [10.36, 0.018, 20.67], [6.272, 4.409, 15.98], [10.305, 1.269, 24.256], [1.554, 6.562, 22.299], [1.563, 5.398, 18.595], [5.221, 5.368, 18.579], [3.306, 1.697, 15.358], [2.324, 7.459, 15.388], [6.71, 0.141, 20.645], [7.398, 2.322, 18.857], [3.143, 9.819, 16.688], [3.028, 10.457, 15.059], [7.905, 6.779, 15.408], [4.825, 8.504, 19.784], [7.385, 0.954, 14.685], [5.625, 1.435, 16.524], [10.37, 4.008, 18.093], [3.62, 6.651, 16.131], [10.006, 7.623, 19.911], [8.357, 8.332, 16.071], [9.356, 3.369, 15.028], [6.949, 8.97, 17.003], [8.58, 9.408, 14.752], [2.737, 5.229, 13.522], [2.714, 3.56, 14.694], [5.076, 0.215, 18.492], [8.706, 3.167, 16.699], [7.141, 7.609, 19.655], [1.869, 2.796, 18.353]]}, "run_times": ["melt and quench of 2 cells with the learned potential PET-MAD, 64 runs (168 atoms): 3,523 to 6,731 s each on 4 vCPUs (AMD EPYC, Intel Xeon).", "r²SCAN relaxation, 121 runs (168 atoms): 166 to 1,417 s each on 16 vCPUs (AMD EPYC, Intel Xeon).", "HSE06 single point, 3 runs (168 atoms): 482 to 1,076 s each on 16 vCPUs (AMD EPYC, Intel Xeon)."]}